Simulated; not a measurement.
{"formula": "Ca2NiRhSn4", "space_group": "Amm2", "property": "surface energy and work function", "of": {"face": "(0 0 1)", "terminations": ["Ca, with 2 Sn at 0.91 Å and Ni at 1.62 Å beneath it as cut", "Ca, with 2 Sn at 0.95 Å and Rh at 1.62 Å beneath it as cut"]}, "method": {"name": "r²SCAN on a slab", "program": "dft", "known_error": "In our r²SCAN tests, work functions were 0.2 eV too low on average and up to 0.7 (37 faces of 16 crystals), and five elements' mean surface energies within 21% of measurement; compounds' are untested."}, "notes": ["The slab has no spin, so any moment that Ni would take up at the face is left out.", "The surface stress is rough: in our test on one face of a metal, it went from 0.8 to 1.9 N/m with the mesh and the thickness.", "The cut breaks 25.1 Ca–Sn (3.48 to 3.53 Å), 6.3 Sn–Sn (3.33 Å), 3.1 Ca–Ni (3.01 Å) and 3.1 Ca–Rh (3.02 Å) bonds per nm², for the two new faces together.", "The slab's two sides differ, so its energy and stress are their means, and any pair of numbers is in the order of the terminations.", "The slab is bare and stoichiometric. A learned potential (PET-OMat) chose its cut and starting positions, from which r²SCAN relaxed it, with its middle held. A reconstruction may have been missed, and no other thickness was tried.", "The values leave out spin–orbit coupling."], "structure": {"cell": {"a": 7.414, "b": 4.296, "c": 11.02}, "sites": [["Ca", "2a", 0, 0, 0], ["Ca", "2b", 0.5, 0, 0.1267], ["Ni", "2a", 0, 0, 0.2733], ["Rh", "2b", 0.5, 0, 0.8525], ["Sn", "4c", 0.1988, 0, 0.7095], ["Sn", "4c", 0.2924, 0, 0.4138]], "relaxed_in": "r²SCAN", "starting_structure": "a calculated one from the Open Quantum Materials Database", "slab": {"atoms": 24, "thickness_A": 16.5, "surface_cell": {"a": 4.3, "b": 7.41, "gamma": 90.0}}}, "values": {"mean_surface_energy_J_per_m2": 0.67, "work_function_eV": [2.88, 2.84], "mean_tensile_surface_stress_averaged_over_directions_N_per_m": 0.5, "outer_atoms_move_out_from_slab_middle_A": [{"Ca": -0.22}, {"Ca": -0.23}]}, "ground_state": {"method": "r²SCAN", "program": "dft", "energy_above_hull_meV_per_atom": 3, "magnetic_order": "none"}, "run_times": {"this_property": ["The learned potential PET-OMat, first guess at the structure, which DFT may not use (8 atoms): 7 s on 4 vCPUs (AMD EPYC).", "The learned potential PET-OMat, screening and relaxations of candidate slabs, 3 runs (at most 112 atoms): from 34 s (1 face) to 3.5 min (14 faces) on 16 vCPUs, summing to 4.8 min.", "r²SCAN relaxation in a fixed cell, 4 runs (cell with vacuum): from 29 s (16 atoms, 81 k-points, 5 steps) to 4.5 min (32 atoms, 35 k-points, 5 steps) on 16 vCPUs, summing to 7.4 min.", "r²SCAN single point, 8 runs: from 28 s (16 atoms, 169 k-points, cell with vacuum) to 4.3 min (32 atoms, 70 k-points, cell with vacuum) on 16 vCPUs, summing to 12 min.", "Together these used 6.5 vCPU-hours.", "These runs were for 4 cuts of its faces together."]}}